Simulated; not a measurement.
{"formula": "CaIn2F6", "space_group": "C2/c", "property": "elastic stiffness", "method": {"name": "r²SCAN, from the stresses under strains of about 1% with the atoms relaxed, at 0 K", "program": "dft", "known_error": "In our tests of r²SCAN on semiconductors and insulators without moments, the bulk modulus was typically 6% from the measured one (167 crystals), and the shear modulus 4%, mostly too high (57)."}, "notes": ["The constants are the independent ones, in Voigt's notation, with x along a and y in the plane of a and b.", "The first three moduli are a polycrystal's, as Hill's means of Reuss's and Voigt's bounds, and they give the sound speeds and the Debye temperature. The hydrostatic bulk modulus is a single crystal's, in the limit of zero pressure. The minimum conductivity is Cahill's estimate of what vibrations alone would carry in the same solid fully disordered, at high temperature, and isn't the crystal's.", "An elastically stable crystal can still have unstable vibrations.", "The remaining notes are on the crystal's structure and ground state.", "The gap of a halide in r²SCAN is typically 25 to 35% too narrow, by our tests."], "values": {"bulk_modulus_GPa": 70.4, "shear_modulus_GPa": 27.3, "young_modulus_GPa": 72.6, "poisson_ratio": 0.33, "elastically_stable": true, "elastic_constants_GPa": {"C11": 102, "C12": 51.7, "C13": 52.7, "C22": 90.0, "C23": 46.2, "C33": 155, "C44": 22.9, "C55": 29.8, "C66": 26.0, "C15": -10.4, "C25": 2.1, "C35": 7.4, "C46": -1.7}, "density_g_per_cm3": 4.97, "hydrostatic_bulk_modulus_GPa": 68.7, "bulk_modulus_bounds_GPa": [68.7, 72.0], "shear_modulus_bounds_GPa": [25.9, 28.8], "universal_anisotropy_index": 0.6, "bulk_over_shear_modulus": 2.57, "young_moduli_along_x_y_z_GPa": [61.0, 59.6, 118], "linear_compressibilities_along_x_y_z_per_TPa": [5.05, 6.82, 2.67], "longitudinal_sound_speed_km_per_s": 4.64, "transverse_sound_speed_km_per_s": 2.35, "mean_sound_speed_km_per_s": 2.63, "debye_temperature_K": 323, "minimum_lattice_thermal_conductivity_W_per_m_K": 0.88}, "structure": {"cell": {"a": 7.491, "b": 13.956, "c": 5.615, "beta": 119.05}, "sites": [["Ca", "4e", 0, 0.0949, 0.25], ["In", "8f", 0.1176, 0.356, 0.0274], ["F", "8f", 0.1154, 0.1962, 0.0248], ["F", "8f", 0.1803, 0.3401, 0.4349], ["F", "8f", 0.1859, 0.0299, 0.7374]], "relaxed_in": "r²SCAN", "starting_structure": "a calculated one from the Alexandria database"}, "ground_state": {"method": "r²SCAN", "program": "dft", "energy_above_hull_meV_per_atom": 30, "magnetic_order": "none"}, "run_times": {"this_property": ["r²SCAN relaxation in a fixed cell for the elastic constants, 9 runs (18 atoms, 75 k-points): from 8 s (1 step) to 28 s (5 steps) on 16 vCPUs (AMD EPYC), summing to 2.7 min."]}}